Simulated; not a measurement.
{"formula": "BiCuPtS3", "space_group": "P2_12_12_1", "property": "point defect", "of": {"defect": "Cu vacancy"}, "method": {"name": "r²SCAN supercell at one k-point, searched from several starting structures in PBEsol, corrected for its size, and set against HSE06's band edges", "program": "VASP 6.6.1, with our DFT code for the band edges and the permittivity, and pydefect 0.10.1 for the correction", "known_error": "This sort of defect wasn't checked systematically, but donors' levels deeper than 0.1 eV were 0.4 eV from measured ones on average, and anion vacancies' 0.6 eV; formation energies were 0.5 eV off for Schottky and Frenkel pairs, nearly all in halides, and a like calculation of neutral oxygen vacancies was 0.8 eV off."}, "notes": ["Charges from +1 to −1 were calculated, in a supercell of 96 atoms whose images lie 12.6 Å apart. There, at one mean-value k-point, away from Γ, VASP relaxed six defect structures with PBEsol, and then, with r²SCAN, the best at each charge that the defect held. A relaxation stops, often at its first step in the second functional, once it is predicted to gain under 4 meV more in the first or 8 meV in the second, and that gain is counted. One that runs out of steps may have up to 50 meV left. The size correction (after Kumagai and Oba) uses a static permittivity of 26 to 30 by axis.", "This method can miss carriers that trap themselves on low-spin Co in its oxides, so it may miss one on Pt here, and a shallow level may in truth be deep.", "The remaining notes are on the crystal's structure and ground state.", "The ground state's band edges weren't searched for again with spin–orbit coupling, so its gap with that may be too wide. The ground state's two gaps alone don't show whether spin–orbit coupling has inverted the bands.", "r²SCAN puts Cu's and Ag's filled d levels too high, so such a compound's gap is typically 0.6 to 1.1 eV too narrow, and can close.", "With spin–orbit coupling a gap in r²SCAN is usually too narrow, unless the bands are inverted, so it needn't be nearer the real one than the gap without."], "values": {"host_band_gap_eV": 1.28, "stable_charges": [0, -1], "transition_levels": [{"charges": "0/-1", "above_valence_band_eV": 0.01, "below_conduction_band_eV": 1.26, "kind": "shallow acceptor"}], "formation_energy_with_fermi_level_at_valence_band_top_eV": {"0": 1.12, "-1": 1.13}, "formation_energy_with_fermi_level_in_mid_gap_eV": 0.49, "growth_for_these_energies": {"favours_the_defect": "most", "chemical_potentials_from_elements_at_0_K_eV": {"Cu": -0.51}, "in_equilibrium_with": ["solid PtS from the Materials Project", "solid Bi₂S₃ from the Materials Project", "solid PtS₂ from the Materials Project"]}, "opposite_growth": {"chemical_potentials_from_elements_at_0_K_eV": {"Cu": 0.0}, "in_equilibrium_with": ["elemental Cu"], "adds_to_formation_energy_eV": 0.51}}, "structure": {"cell": {"a": 4.951, "b": 7.755, "c": 12.642}, "sites": [["Bi", "4a", 0.0901, 0.1191, 0.1307], ["Cu", "4a", 0.0226, 0.119, 0.4389], ["Pt", "4a", 0.0049, 0.6324, 0.7496], ["S", "4a", 0.2342, 0.6357, 0.9127], ["S", "4a", 0.2392, 0.1266, 0.9109], ["S", "4a", 0.2379, 0.3809, 0.704]], "relaxed_in": "r²SCAN", "starting_structure": "a calculated one from the Materials Project"}, "ground_state": {"method": "r²SCAN", "program": "our DFT code", "energy_above_hull_meV_per_atom": 0, "magnetic_order": "none"}, "notes_on_the_results": {"notes": ["Aligned by the mean electrostatic potential, HSE06's valence-band top lies 0.56 eV below r²SCAN's, and its conduction-band bottom 0.04 eV above r²SCAN's, whose gap is 0.67 eV with the supercell's settings. These values leave out spin–orbit coupling, which narrows the ground state's gap by 0.21 eV. Unless it is said below, a deep level stays put while those edges move, so its depth changes by that edge's shift.", "The level (0/−1) is shallow: no deeper state of its hole was found by a search that began in PBEsol, and a hydrogen-like model with a calculated band mass of 0.7 free-electron masses binds it by roughly 0.012 eV.", "At a charge of −1, its 4 nearest S (at first 2.28 Å away) move about 0.05 Å inwards.", "With the Fermi level less than 0.15 eV below the conduction-band bottom its energy is below zero, so it would form until it had pushed the Fermi level back."]}, "run_times": {"this_property": ["Our DFT code, r²SCAN single point (24 atoms, 24 k-points): 28 s on 4 vCPUs (AMD EPYC).", "Our DFT code, HSE06 single point with band energies (24 atoms, 54 k-points, bands at 7 k-points): 7.6 min on 32 vCPUs (AMD EPYC).", "Our DFT code, r²SCAN single point with band energies (24 atoms, 48 k-points, bands at 4 k-points): 53 s on 4 vCPUs (AMD EPYC).", "Our DFT code, r²SCAN DFPT Γ-point phonons, permittivity and Born charges with their ground state (24 atoms, 96 k-points, 288-point k-mesh for the density and further k-points of its own for the field's response): 14 min on 16 vCPUs (AMD EPYC).", "pydefect, finite-size charge corrections, 5 runs: 2 to 3 s each on 4 vCPUs (AMD EPYC), summing to 11 s.", "Its runs, timed or not, include those on the perfect crystal, and any on an element, but not those behind its hull of competing phases."]}}